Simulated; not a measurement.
{"formula": "NbMnAl", "space_group": "Imma", "property": "altermagnetism and spin splitting", "method": {"name": "r²SCAN", "program": "dft", "known_error": "Its classing of a given order agreed with a second analysis for all 137 antiferromagnets in our tests, so it is as sure as the calculated order and structure."}, "notes": ["The remaining notes are on the crystal's structure and ground state.", "r²SCAN can give a metal moments that are too large, or that the real one lacks, and can choose the wrong order.", "r²SCAN's large moments on Mn made several metals' volumes over 5% too large in our tests."], "values": {"is_altermagnet": false, "largest_spin_moment_within_a_sphere_μB": 3.09, "best_other_order_less_best_altermagnet_meV_per_magnetic_atom": -31}, "structure": {"cell": {"a": 4.94, "b": 5.176, "c": 7.179}, "sites": [["Nb", "4e", 0, 0.25, 0.6313], ["Mn", "4c", 0.25, 0.25, 0.25], ["Al", "4a", 0, 0, 0]], "relaxed_in": "r²SCAN", "starting_structure": "a calculated one from the Alexandria database"}, "ground_state": {"method": "r²SCAN", "program": "dft", "energy_above_hull_meV_per_atom": 0, "magnetic_order": "antiferromagnetic"}, "notes_on_the_results": {"notes": ["In the calculated order, spins are opposed in all of the Mn–Mn pairs at 2.47 Å. The real crystal's pattern can be another.", "It isn't an altermagnet, since a translation takes one spin's atoms to the other's, which makes the two spins' bands the same at every k-point. Of the orders that were searched, the best altermagnet lies 31 meV per Mn higher. That compares the best order of each sort on the structure and k-points of the search's rougher runs, and so leaves out what each gains by relaxing."]}}